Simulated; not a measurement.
{"property": "binding of a point defect to a dislocation", "host": "GaAs", "host_structure": "zinc-blende", "dislocation": "Frank partial of vacancy type", "burgers_vector": "1/3⟨111⟩, 3.27 Å long", "line": "⟨110⟩", "fault_plane": "{111}", "core": "As core", "form": "a bonding that the learned potential proposed, split or spread over 10 Å", "defect": "Ti in place of Ga", "series": ["Substitutes for Ga, and its vacancy, at the Frank partial of vacancy type (As core) in GaAs, by defect", "Ti in place of Ga at the dislocations of GaAs, by dislocation"], "definition": "The defect's energy in the perfect crystal less that at its best place found at the core, each over the same cell without it, so that a positive value means attraction. The defect is defined by the atoms added and removed, and may take any shape. The main value has the Fermi level 58% of the way up each method's own gap, which is about as near to the middle as the clean cores stay neutral in both r²SCAN and HSE06, and on each side the charge that HSE06 makes stable there, among those found. The cores' own bands keep their filling.", "cell": "A periodic cell of 616 atoms, 16.0 Å long along the line, has two straight dislocations of opposite sign, joined by a ribbon of intrinsic stacking fault. Each lies 18 Å from the nearest other, and the cell was strained to cancel its mean stress, except along the line. The two cores are chemically unlike, and can carry opposite charges, which shifts each one's electrostatic potential. One dislocation takes the defect.", "method": "Plane-wave PAW DFT in our DFT code, at 0 K, with no vibrations or spin–orbit coupling. Every run has a cutoff of 330 eV (the middle of its fade, and below the program's default for many elements), with our DFT code's larger frozen core for As, and Gaussian smearing of 0.01 eV. r²SCAN relaxed the structures, at its own lattice. The values in HSE06 and a dielectric-dependent r²SCAN hybrid (8.6% exact exchange, which is 1/ε∞ in r²SCAN) are single points on those. Each supercell's energy follows our DFT code's search for lower electronic states, magnetic ones included. The reference is a perfect supercell of 576 atoms with the same length along the line. Forces are under 0.02 eV/Å, at the k-point (¼, ¼, ¼). Charged cells have Kumagai and Oba's correction, with r²SCAN's static permittivity (a mean of 13.7), and the two cells are aligned by the potential at the atoms farthest from the cores. A charge counts only where our own test finds its carriers bound to the defect, and not spread through the cell or along a core. A carrier that only a hybrid's own relaxation would trap is missed.", "search": "At the core the learned potential PET-MAD made 63 relaxations, from unlike sites and from random leaps. At each charge of the main search another learned potential relaxed 43 starts. DFT relaxed 29 structures: the lowest of those and some sites picked for their strain or bonding, and at other charges its own lowest, and some in or beside the form in which the clean core traps a pair of carriers. The perfect crystal was searched likewise, with 3 in DFT.", "known_errors": "This kind of calculation missed its small check against measurements. In Si, r²SCAN binds neutral O 44% and neutral B 90% more strongly than measured, and neutral Au 53% more weakly, though measurements average over sites. A weaker check of sites, mostly against images of nitride alloys, passed with 9 of 10: in eight cases in GaN, AlN and diamond (four from one experiment) r²SCAN puts the solute on the observed side of the core, as its size alone would, and in GaN it picks the dislocation that gathers more Al, but not the one that gathers more Mg. Binding energies in other hosts, and the charge levels, are unchecked. In 15 repeats, a cell with 1.8 times the atoms changed r²SCAN's binding by 0.025 eV (3%) on average, and by up to 0.08 eV (20%) for a charged dopant in GaAs. In 5, a longer line changed it by 0.016 eV (1%) on average. In 29 random cases, two searches from different seeds, one twice as wide and neither with exchanges of atoms, gave main values within 0.05 eV in 25. For a vacancy and an interstitial in SiC they differed by 0.6 and 0.7 eV (19 and 66%). In 6 cases the energy at some charge differed by over 0.1 eV, so the other charges and the levels are less sure. On 67 bindings in 14 semiconductors, r²SCAN in VASP differed by 0.024 eV (2%) on average, and at most by 0.18 eV (43%), for Cu in InP. That leaves out five in which VASP ended in another spin state, and those in which it gave no value. In 58 tests of r²SCAN, PBEsol and RPBE on small cells, these settings gave forces within 0.5% of those at 600 eV with the default cores.", "doubts": ["Some of these results are doubtful; see the notes after them."], "charge": {"at_the_core": 0, "in_the_perfect_crystal": 0}, "binding_energy_eV": {"r²SCAN": 1.27, "HSE06": 1.25, "dielectric-dependent r²SCAN hybrid": 1.28}, "agreement": "All find attraction. They span 0.03 eV, or 2% of their mean size.", "by_charge": {"+3": {"r²SCAN at the core": "5 As at 2.36–2.74 Å, 0.0 μB, but not stable while the clean core is neutral, so the core itself may hold these carriers", "r²SCAN in the perfect crystal": "not calculated"}, "+2": {"r²SCAN at the core": "5 As at 2.42–2.80 Å, 1.0 μB, but not stable while the clean core is neutral, so the core itself may hold these carriers", "r²SCAN in the perfect crystal": "not calculated"}, "+1": {"r²SCAN at the core": "5 As at 2.36–2.74 Å, 0.0 μB", "r²SCAN in the perfect crystal": "4 As at 2.47–2.48 Å, 0.0 μB", "binding_eV": {"r²SCAN": 1.44, "HSE06": 1.48}}, "0": {"r²SCAN at the core": "5 As at 2.40–2.80 Å, 1.0 μB", "r²SCAN in the perfect crystal": "4 As at 2.51 Å, 1.0 μB", "binding_eV": {"r²SCAN": 1.27, "HSE06": 1.25}}, "−1": {"r²SCAN at the core": "5 As at 2.43–2.83 Å, 2.0 μB, but not stable while the clean core is neutral, so the core itself may hold these carriers", "r²SCAN in the perfect crystal": "4 As at 2.52 Å, 2.0 μB"}, "−2": {"r²SCAN at the core": "5 As at 2.43–2.82 Å, 1.0 μB, but not stable while the clean core is neutral, so the core itself may hold these carriers", "r²SCAN in the perfect crystal": "not calculated"}}, "charge_levels": {"about": "Transitions between the charges that count, in eV above the perfect crystal's valence edge, so with no shallow, hydrogen-like ones. HSE06 has only the charges that r²SCAN makes stable, or nearly so, in or near its gap, at the core or in the crystal. The core's are given only within the window in which the clean core stays neutral, as judged by the clean array's bands and by opening or forming a bond to trap two carriers, with like trials of one. Here it's narrowed by a deeper trap, which separate runs found by relaxing a guest's charged form without the guest.", "r²SCAN": {"crystal's_gap": 0.96, "in_the_perfect_crystal": {"+1/0": 0.37}, "window": [0.5, 0.77], "at_the_core": {"+1/0": 0.54}, "binding_eV_with_the_Fermi_level_at_the_window's_ends": [1.31, 1.27]}, "HSE06": {"crystal's_gap": 1.36, "in_the_perfect_crystal": {"+1/0": 0.29, "0/−1": 1.17}, "window": [0.74, 1.06], "at_the_core": "none found", "binding_eV_with_the_Fermi_level_at_the_window's_ends": [1.25, 1.25]}}, "by_place": {"about": "r²SCAN's binding at each unlike place that it relaxed, with the charge 0 there and in the perfect crystal.", "columns": ["x from the core's middle (Å)", "y", "the clean site's volume (% over the crystal's)", "nearest atoms", "binding (eV)"], "rows": [[-0.6, 1.2, 2.6, "5 As at 2.40–2.80 Å", 1.27], [-3.0, -2.4, 16.5, "4 As at 2.56–2.63 Å", 0.57], [3.0, -0.5, -5.8, "5 As at 2.46–2.86 Å", 0.48], [10.6, 9.0, -0.2, "4 As at 2.50–2.51 Å", -0.01, "between the dislocations"]]}, "structures_in_r²SCAN": {"about": "Of the main states. Atoms are given in Å from the guest, with z along the line, and at the core y normal to {111}. The crystal's nearest neighbours are 2.45 Å apart. A Löwdin charge depends on its basis, and suits only a comparison of the two places.", "clean_core": {"period_ang": 8.02, "in_8.02_ang_of_line": {"rings_of_3_4_5_or_7_atoms": {"5": 7, "7": 7}, "atoms_without_their_four_usual_neighbours": {"As bonded to 1 As and 2 Ga": 1, "As bonded to 1 As and 3 Ga": 5, "As bonded to 3 Ga": 1}}, "shortest_and_longest_bonds_ang": {"Ga–As": [2.4, 2.64], "As–As": [2.52, 2.53]}, "least_and_greatest_bond_angle_deg": [88, 135]}, "at_the_core": {"ang_from_the_core's_middle": 1.4, "side": "away from the extra half-plane (stretched)", "clean_site's_Voronoi_volume_percent_over_the_crystal's": 2.6, "clean_site's_neighbours": {"As": 4}, "electron's_potential_energy_at_the_clean_site_over_the_far_atoms'_eV": -0.0, "nearest_atoms": "5 As at 2.40–2.80 Å", "ang_off_its_site": 0.41, "host_atoms_that_moved_over_0.3_bonds": 0, "Lowdin_charge_e": 0.85, "moment_added_to_the_cell_muB": 1.0, "guest's_Hirshfeld_moment_muB": 0.91, "atoms": ["Ti 0.00 0.00 0.00", "As 1.06 -0.18 -2.15", "As 0.69 0.86 2.38", "As -2.26 -1.32 -0.30", "As -0.07 2.68 -0.39", "As 1.66 -2.18 0.55", "Ga 3.11 1.30 1.88", "Ga -3.47 -0.42 1.68", "Ga 3.09 1.14 -2.30", "Ga -1.37 3.55 1.46", "Ga 0.14 -0.87 4.00", "Ga -3.48 -0.44 -2.29", "Ga -1.24 3.23 -2.43", "As 4.19 0.56 -0.20", "As 1.83 -2.45 3.06", "Ga 0.14 -0.98 -4.21", "As -3.49 2.16 1.63"]}, "in_the_perfect_crystal": {"nearest_atoms": "4 As at 2.51 Å", "ang_off_its_site": 0.0, "host_atoms_that_moved_over_0.3_bonds": 0, "Lowdin_charge_e": 0.92, "moment_added_to_the_cell_muB": 1.0, "guest's_Hirshfeld_moment_muB": 0.88, "relaxation_volume_from_the_cell's_pressure_ang3": 5.9, "atoms": ["Ti 0.00 0.00 0.00", "As 1.20 -0.85 -2.04", "As -0.02 2.51 0.00", "As 1.20 -0.85 2.04", "As -2.37 -0.82 0.00", "Ga 0.00 0.00 4.02", "Ga 0.00 0.00 -4.02", "Ga 2.32 3.28 0.00", "Ga -2.32 -3.28 0.00", "Ga -1.17 3.30 -2.01", "Ga -1.17 3.30 2.01", "Ga -3.50 0.00 -2.01", "Ga -3.50 0.00 2.01", "Ga 3.50 -0.01 2.02", "Ga 1.17 -3.30 -2.02", "Ga 3.50 -0.01 -2.02", "Ga 1.17 -3.30 2.02"]}}, "notes_on_the_results": {"doubts": ["With the guest replaced by Ga again, the dislocation relaxed up to 0.13 eV below the clean cell in r²SCAN. In every method such a fall is taken off the binding of each state whose core has changed in that way, which the main one's hasn't. A state that is only about halfway there is unsure by the whole fall, and a level includes any difference between its two charges' falls."]}, "run_times": ["r²SCAN relaxation of the host alone in the dipole's cell, with a search for lower electronic states, in our DFT code (616 atoms): 56 s on one H200.", "a search of a defect's sites and shapes, with the learned potential PET-MAD, 2 runs (576 to 616 atoms): 213 to 365 s each on 16 vCPUs (AMD EPYC).", "r²SCAN relaxation of the defect in the dipole's cell, with a search for lower electronic states, in our DFT code, 29 runs (616 atoms): 96 to 398 s each on one H100.", "relaxations with a learned potential, and not DFT, 9 runs (576 to 616 atoms): 4 to 8 s each on one shared H100.", "r²SCAN relaxation of the host after the guest has left, in the dipole's cell, with a search for lower electronic states, in our DFT code, 9 runs (616 atoms): 61 to 76 s each on one H100.", "HSE06 single point of the defect in the dipole's cell, with a search for lower electronic states, in our DFT code, 6 runs (616 atoms): 287 to 457 s each on one H100.", "HSE06 single point of the host alone in the dipole's cell, with a search for lower electronic states, in our DFT code (616 atoms): 108 s on one H200.", "HSE06 single point of the host after the guest has left, in the dipole's cell, with a search for lower electronic states, in our DFT code (616 atoms): 116 s on one H100.", "r²SCAN relaxation of carriers that the clean core traps, in the dipole's cell, with a search for lower electronic states, in our DFT code, 2 runs (616 atoms): 76 to 83 s each on one H200.", "HSE06 single point of carriers that the clean core traps, in the dipole's cell, with a search for lower electronic states, in our DFT code (616 atoms): 102 s on one H200.", "r²SCAN relaxation of carriers that the clean core traps, in the dipole's cell, with a search for lower electronic states, in our DFT code, 6 runs (616 atoms): 65 to 167 s each on one H100.", "HSE06 single point of carriers that the clean core traps, in the dipole's cell, with a search for lower electronic states, in our DFT code, 2 runs (616 atoms): 119 to 142 s each on one H100.", "dielectric-dependent r²SCAN hybrid single point of the defect in the dipole's cell, with a search for lower electronic states, in our DFT code (616 atoms): 282 s on one H100.", "dielectric-dependent r²SCAN hybrid single point of the host alone in the dipole's cell, with a search for lower electronic states, in our DFT code (616 atoms): 134 s on one H200.", "r²SCAN relaxation of the host alone in the perfect supercell, with a search for lower electronic states, in our DFT code (576 atoms): 41 s on one H100.", "r²SCAN relaxation of the defect in the perfect supercell, with a search for lower electronic states, in our DFT code, 3 runs (576 atoms): 82 to 144 s each on one H100.", "HSE06 single point of the defect in the perfect supercell, with a search for lower electronic states, in our DFT code, 3 runs (576 atoms): 124 to 428 s each on one H100.", "HSE06 single point of the host alone in the perfect supercell, with a search for lower electronic states, in our DFT code (576 atoms): 87 s on one H200.", "dielectric-dependent r²SCAN hybrid single point of the defect in the perfect supercell, with a search for lower electronic states, in our DFT code (576 atoms): 572 s on one H100.", "dielectric-dependent r²SCAN hybrid single point of the host alone in the perfect supercell, with a search for lower electronic states, in our DFT code (576 atoms): 114 s on one H200."]}